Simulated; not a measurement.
{"formula": "Cs2LaLuS4", "space_group": "P-3m1", "property": "electric field gradients and quadrupole couplings", "method": {"name": "r²SCAN+rVV10", "program": "dft", "known_error": "In our tests on 74 crystals, 83 quadrupole couplings of various elements lay typically 10% from the measured ones, and within 25% four times in five, though small ones can be far off."}, "notes": ["The gradients are for atoms at rest. Vzz is the tensor's principal value of largest size. A coupling is the size of eQVzz/h, for the isotope's tabulated quadrupole moment Q (Stone, IAEA, INDC(NDS)-0833, 2021). A site's number counts its element's sites in the structure's order.", "Spin–orbit coupling is left out, which can move the gradients at and beside Lu. In our tests it moved some heavy elements' by next to nothing, and Bi's in Bi₂Se₃ by over half.", "The remaining notes are on the crystal's structure and ground state.", "The gap in r²SCAN+rVV10 is typically 20 to 30% too narrow, by our tests."], "values": {"sites": {"Cs": {"Vzz_1e21_V_per_m2": -16.8, "asymmetry": 0.0, "isotope": "133Cs", "quadrupole_coupling_size_MHz": 1.4, "highest_NQR_line_MHz": 0.299}, "La": {"Vzz_1e21_V_per_m2": 2.29, "asymmetry": 0.0, "Vzz_axis": "along c", "isotope": "139La", "quadrupole_coupling_size_MHz": 11.4, "highest_NQR_line_MHz": 2.44}, "Lu": {"Vzz_1e21_V_per_m2": 9.06, "asymmetry": 0.0, "isotope": "175Lu", "quadrupole_coupling_size_MHz": 764, "highest_NQR_line_MHz": 164}, "S1": {"Vzz_1e21_V_per_m2": -1.63, "asymmetry": 0.0, "isotope": "33S", "quadrupole_coupling_size_MHz": 2.74, "highest_NQR_line_MHz": 1.37}, "S2": {"Vzz_1e21_V_per_m2": 0.95, "asymmetry": 0.0, "isotope": "33S", "quadrupole_coupling_size_MHz": 1.59, "highest_NQR_line_MHz": 0.796}}}, "structure": {"cell": {"a": 4.136, "c": 16.044}, "sites": [["Cs", "2d", "1/3", "2/3", 0.2569], ["La", "1a", 0, 0, 0], ["Lu", "1b", 0, 0, 0.5], ["S", "2d", "1/3", "2/3", 0.5858], ["S", "2d", "1/3", "2/3", 0.9]], "relaxed_in": "r²SCAN+rVV10", "starting_structure": "a calculated one from the Open Quantum Materials Database"}, "ground_state": {"method": "r²SCAN+rVV10", "program": "dft", "energy_above_hull_meV_per_atom": 28, "magnetic_order": "none"}, "run_times": {"this_property": ["r²SCAN+rVV10 single point with electric field gradients (8 atoms, 225 k-points): 23 s on 4 vCPUs (Intel Xeon)."]}}